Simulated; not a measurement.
{"film": "amorphous In–Ga–Zn oxide (In:Ga:Zn = 3:1:2)", "defect": "one added H", "method": "Plane-wave PAW DFT in VASP 6.6.1, with the potentials In_d, Ga_d_GW, Zn, O and H, at 450 eV, in a periodic amorphous cell of about 72 metal atoms, made self-consistent at the one k-point (¼, ¼, ¼). Each run begins with a rough one in PBEsol, which in a charged cell gives a BRMIX warning, as it starts from neutral atoms. Every run is a single point at a structure that r²SCAN relaxed in our DFT code, in a cell that a learned potential had quenched. A defect's structure is a minimum from a search about one site. It needn't be the lowest there, nor its charge the stable one. The cell has one defect for about 100 O, and a uniform background cancels any charge. Its O are matched to the perfect film's by the least movement, which also names any vacant site, and a distance from the defect is from the nearest of that site and its H. r²SCAN and LAK are meta-GGAs, and HSE06 is a screened hybrid. A hyperfine coupling, as ESR or ENDOR sees it, is between the cell's one unpaired electron and a nucleus, with the atoms at rest, scalar relativity and no spin–orbit coupling. It has an isotropic (Fermi contact) part and a dipolar one, and its principal values include both. The core's polarisation is included for O, and left out for the metals. The nuclear g-factors are 5.586 for ¹H, −0.758 for ¹⁷O, 1.231 for ¹¹⁵In, 1.344 for ⁶⁹Ga and 0.350 for ⁶⁷Zn, from PySCF's table. An atom's spin is that within its own sphere, so the atoms' spins add up to less than one, and H's small sphere holds only about 37% of a neutral H atom's. The spread is the share of the atoms over which the spin lies, by the participation ratio of their spins' sizes. The pattern's standard deviation is that in field of all the ESR lines together, resolved splittings included, from the couplings of all the cell's In, Ga and H, taken as those isotopes, over all directions, at a g of 2 and in a much greater field. It isn't one line's width, and where one nucleus gives most of it, ESR may see separate lines. In, Ga and Zn count as bonded to O within 2.65, 2.35 and 2.5 Å, and to H within 2.45, 2.2 and 2.25, and H to O within 1.3.", "film's_making": "The film is modelled by 7 cubic, periodic and stoichiometric cells of 168 atoms, with no surface and no hydrogen of their own. A learned potential cooled each from a melt, at 10 K/ps from 1,900 to 700 K, at no pressure. 1 more of this film's cells was dropped for beginning to crystallise. r²SCAN relaxed the cells to zero pressure, though a cube keeps a shear stress of about 1 GPa, and aged them: it put a vacancy (neutral, and +2) or a proton at each O, or a hydride beside each metal atom, relaxed, undid that and relaxed again, and kept any form that was over 0.04 eV lower with no O–O or metal–metal bond. A wider search can still find lower ones. A sputtered or ALD film isn't made so, and its structure may differ.", "known_errors": "Such a form is almost never the stable one, and many sites have none. Of about 2,100, 99% lay over the mean of the two neighbouring charges in HSE06, and a neutral H atom by 1.7 to 3.2 eV. In eight small radicals in r²SCAN, each element's largest principal values were on average within 3% of those of PySCF with all electrons. In another, whose spin lies in a p orbital of O, r²SCAN's isotropic part there was 50% too large, and HSE06's 4%. At a Zn with spin in its d shell, the core's term that is left out can exceed the isotropic coupling. In six defects' cells in r²SCAN, four k-points moved the largest isotropic coupling by at most 3%, though in three the gap closed, so a larger cell, which wasn't tried, might not hold the electron so. LAK's and HSE06's values are at r²SCAN's structure, and would differ at their own. No second code has repeated a film.", "lab_check": "Against the largest principal values at ten nuclei, of interstitial Zn in ZnSe, H in CaF₂, muonium in MgO and the radicals ZnH, GaO and InO, HSE06's median miss was 5%, with eight within 30%, which passes our bars of 15% and three quarters. r²SCAN's was 5%, and LAK's 6%. But the only Ga and In among them, in GaO and InO, were 46 and 68% too small in HSE06, 30 and 44% in r²SCAN, and 10 and 12% in LAK. We found no measured coupling of a vacancy, or in a film.", "series": "Hyperfine couplings: added H atoms in amorphous In–Ga–Zn oxide (In:Ga:Zn = 3:1:2)", "cell": {"name": "cell 1, site 99", "atoms_with_no_defect": "In36 Ga12 Zn24 O96", "side_Å": 12.97, "film's_density_g/cm³": 6.19}, "charge": "0", "hydrogen_is": "H on metal", "about_this_form": ["This form is a minimum in r²SCAN, but not in HSE06. Relaxing it in HSE06 in our DFT code led to another structure, with a move of 2.9 Å and a formation energy about 2.7 eV lower, whose highest electron lies in the conduction band. All values here, HSE06's included, are at r²SCAN's structure."], "electrons": "one fewer than O²⁻, OH⁻, H⁻ and H₂ need, as with a neutral H atom or a hole on O", "energy_over_the_mean_of_the_two_neighbouring_charges'_forms_(at_−1,_the_one_that_was_searched_as_H⁻_on_metal)_in_HSE06_in_dft,_which_is_positive_if_this_form_is_never_the_stable_one_eV": 2.37, "spin's_spread": {"r²SCAN": 0.018, "LAK": 0.018, "HSE06": 0.016}, "atom_with_the_most_spin_in_its_sphere": {"r²SCAN": "H 168", "LAK": "H 168", "HSE06": "H 168"}, "nuclei,_which_are_any_H_and_the_atoms_with_the_most_spin_or_contact_density": [{"nucleus": "¹H of atom 168", "neighbours_(and_how_many_O_each_metal_has)": "In at 2.40 Å (5 O); nearest O at 2.40 and 2.58 Å", "spin_in_s,_p_and_d": {"r²SCAN": "0.339 0.001 0.000", "LAK": "0.342 0.001 0.000", "HSE06": "0.348 0.000 0.000"}, "isotropic_coupling_MHz": {"r²SCAN": 1289, "LAK": 1298, "HSE06": 1315}, "principal_values_MHz": {"r²SCAN": [1286, 1290, 1291], "LAK": [1295, 1299, 1301], "HSE06": [1312, 1316, 1317]}}, {"nucleus": "¹⁷O of atom 72", "neighbours_(and_how_many_O_each_metal_has)": "Zn at 2.08 Å (4 O), In at 2.17 Å (5 O), In at 2.25 Å (6 O), In at 2.27 Å (6 O)", "from_the_defect_Å": 2.4, "in_the_perfect_film": "Zn at 2.06 Å (4 O), In at 2.14 Å (5 O), In at 2.22 Å (6 O), In at 2.24 Å (6 O)", "moved_from_there_Å": 0.04, "spin_in_s,_p_and_d": {"r²SCAN": "0.003 0.065 0.000", "LAK": "0.004 0.071 0.000", "HSE06": "0.003 0.058 0.000"}, "isotropic_coupling_MHz": {"r²SCAN": -24.9, "HSE06": -24.6}, "principal_values_MHz": {"r²SCAN": [-12.2, -12.3, -50.2], "LAK": [-17.1, -17.2, -56.1], "HSE06": [-13.2, -13.4, -47.2]}}, {"nucleus": "¹⁷O of atom 111", "neighbours_(and_how_many_O_each_metal_has)": "Zn at 1.96 Å (5 O), In at 2.19 Å (5 O), In at 2.22 Å (6 O), In at 2.41 Å (5 O)", "from_the_defect_Å": 2.69, "in_the_perfect_film": "Zn at 1.92 Å (5 O), In at 2.07 Å (5 O), In at 2.10 Å (6 O)", "moved_from_there_Å": 0.59, "spin_in_s,_p_and_d": {"r²SCAN": "0.001 0.050 0.000", "LAK": "0.001 0.050 0.000", "HSE06": "0.001 0.045 0.000"}, "isotropic_coupling_MHz": {"r²SCAN": -7.4, "HSE06": -6.9}, "principal_values_MHz": {"r²SCAN": [2.1, 2.5, -26.8], "LAK": [-1.4, -1.8, -29.2], "HSE06": [1.7, 2.0, -24.5]}}, {"nucleus": "¹¹⁵In of atom 6", "neighbours": "O at 2.11, 2.11, 2.14, 2.17 and 2.19 Å; H at 2.40 Å; nearest metal In at 3.16 Å", "from_the_defect_Å": 2.4, "in_the_perfect_film": "O at 2.07, 2.12, 2.12, 2.14 and 2.21 Å; nearest metal In at 3.21 Å", "moved_from_there_Å": 0.11, "spin_in_s,_p_and_d": {"r²SCAN": "-0.008 -0.005 0.005", "LAK": "-0.007 -0.006 0.004", "HSE06": "-0.007 -0.004 0.005"}, "isotropic_coupling_MHz": {"r²SCAN": -208, "LAK": -190, "HSE06": -188}, "principal_values_MHz": {"r²SCAN": [-205, -208, -211], "LAK": [-186, -190, -194], "HSE06": [-182, -189, -192]}}, {"nucleus": "¹¹⁵In of atom 18", "neighbours": "O at 2.14, 2.15, 2.23, 2.27, 2.28 and 2.29 Å; nearest metal In at 3.16 Å", "from_the_defect_Å": 4.65, "in_the_perfect_film": "O at 2.13, 2.14, 2.24, 2.25, 2.31 and 2.32 Å; nearest metal In at 3.13 Å", "moved_from_there_Å": 0.05, "spin_in_s,_p_and_d": {"r²SCAN": "0.001 0.002 0.001", "LAK": "0.001 0.003 0.001", "HSE06": "0.001 0.002 0.001"}, "isotropic_coupling_MHz": {"r²SCAN": 18.9, "LAK": 19.9, "HSE06": 14.9}, "principal_values_MHz": {"r²SCAN": [15.4, 15.6, 25.8], "LAK": [16.1, 16.2, 27.6], "HSE06": [11.9, 12.0, 20.9]}}, {"nucleus": "¹¹⁵In of atom 0", "neighbours": "O at 2.13, 2.13, 2.20, 2.24, 2.25 and 2.26 Å; nearest metal Zn at 2.92 Å", "from_the_defect_Å": 3.12, "in_the_perfect_film": "O at 2.14, 2.16, 2.22, 2.24, 2.27 and 2.27 Å; nearest metal Zn at 2.92 Å", "moved_from_there_Å": 0.11, "spin_in_s,_p_and_d": {"r²SCAN": "-0.001 -0.001 0.000", "LAK": "-0.001 -0.002 0.000", "HSE06": "-0.001 -0.001 0.000"}, "isotropic_coupling_MHz": {"r²SCAN": -29.0, "LAK": -28.7, "HSE06": -28.4}, "principal_values_MHz": {"r²SCAN": [-28.3, -28.8, -29.7], "LAK": [-27.9, -28.4, -29.8], "HSE06": [-27.9, -28.3, -29.1]}}, {"nucleus": "¹¹⁵In of atom 9", "neighbours": "O at 2.12, 2.17, 2.18, 2.22, 2.29 and 2.56 Å; nearest metal Zn at 3.09 Å", "from_the_defect_Å": 3.07, "in_the_perfect_film": "O at 2.10, 2.10, 2.20, 2.24, 2.29 and 2.59 Å; nearest metal Zn at 3.18 Å", "moved_from_there_Å": 0.32, "spin_in_s,_p_and_d": {"r²SCAN": "-0.001 -0.001 0.000", "LAK": "-0.001 -0.001 0.000", "HSE06": "-0.001 -0.001 0.000"}, "isotropic_coupling_MHz": {"r²SCAN": -28.0, "LAK": -28.0, "HSE06": -27.2}, "principal_values_MHz": {"r²SCAN": [-27.2, -28.0, -28.7], "LAK": [-27.1, -27.8, -29.0], "HSE06": [-26.6, -27.2, -28.0]}}, {"nucleus": "⁶⁷Zn of atom 70", "neighbours": "O at 1.93, 1.96, 1.96 and 2.01 Å; nearest metal In at 2.98 Å", "from_the_defect_Å": 2.66, "in_the_perfect_film": "O at 1.95, 1.95, 1.99 and 2.04 Å; nearest metal Ga at 2.94 Å", "moved_from_there_Å": 0.25, "spin_in_s,_p_and_d": {"r²SCAN": "-0.002 -0.002 0.003", "LAK": "-0.002 -0.002 0.003", "HSE06": "-0.002 -0.002 0.003"}, "isotropic_coupling_MHz": {"r²SCAN": -7.4, "LAK": -6.7, "HSE06": -6.6}, "principal_values_MHz": {"r²SCAN": [-6.6, -7.4, -8.1], "LAK": [-5.9, -6.7, -7.4], "HSE06": [-5.9, -6.7, -7.2]}}], "ESR_pattern's_standard_deviation_mT": {"whole": {"r²SCAN": 31.8, "LAK": 30.7, "HSE06": 30.8}, "without_the_nucleus_that_adds_most": {"r²SCAN": 22.0, "LAK": 20.2, "HSE06": 19.9}}, "run_times": ["r²SCAN single point with spin, and hyperfine couplings, in VASP (169 atoms): 1,468 s on 16 vCPUs (AMD EPYC).", "LAK single point with spin, and hyperfine couplings, in VASP (169 atoms): 2,312 s on 16 vCPUs (AMD EPYC).", "HSE06 single point with spin, and hyperfine couplings, in VASP (169 atoms): 4,172 s on 32 vCPUs (Intel Xeon)."]}